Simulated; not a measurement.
{"formula": "Ca3Al2N4", "space_group": "Pnnm", "property": "band gap under pressure", "method": {"name": "r²SCAN, from cells of slightly less and more volume with the shape and atoms relaxed, at 0 K", "program": "dft", "known_error": "In our tests of r²SCAN on nine mostly stiff crystals without moments, the gap's dE/d ln V was on average 1.0 eV from the measured one and its dE/dP 7 meV per GPa, though a soft crystal's error per GPa can be many times that."}, "notes": ["The remaining notes are on the crystal's structure and ground state.", "The gap in r²SCAN is typically 20 to 30% too narrow, by our tests."], "values": {"gap_slope_with_pressure_meV_per_GPa": 55.1, "gap_slope_with_log_volume_eV": -5.93, "least_direct_gap_slope_with_log_volume_eV": -6.03, "hydrostatic_bulk_modulus_GPa": 108}, "structure": {"cell": {"a": 5.841, "b": 12.807, "c": 3.258}, "sites": [["Ca", "2a", 0, 0, 0], ["Ca", "4g", 0.2843, 0.2004, 0], ["Al", "4g", 0.1136, 0.4186, 0], ["N", "4g", 0.2126, 0.5599, 0], ["N", "4g", 0.2979, 0.8435, 0]], "relaxed_in": "r²SCAN", "starting_structure": "a calculated one from the Alexandria database"}, "ground_state": {"method": "r²SCAN", "program": "dft", "energy_above_hull_meV_per_atom": 33, "band_gap_eV": 2.19, "magnetic_order": "none"}, "notes_on_the_results": {"notes": ["With 2% less and more volume (steps of 0.02 in ln V), and the shape and atoms relaxed, the pressure changes by +2.23 and −2.08 GPa, which is a bulk modulus of 108 GPa. Each 1% of volume changes a by 0.57%, b by 0.19% and c by 0.24%.", "The r²SCAN gap changes by +119 meV when squeezed and by −118 meV when stretched, so dE/d ln V is −5.93 eV and dE/dP is 55.1 meV per GPa.", "The least direct gap changes by +121 meV when squeezed and by −120 meV when stretched, so its dE/d ln V is −6.03 eV and its dE/dP is 56.0 meV per GPa.", "The remaining notes are on the crystal's structure and ground state.", "The crystal lies 33 meV per atom above another structure of this formula, a measured one (COD 4321678) in space group P2_12_12_1."]}, "run_times": {"this_property": ["r²SCAN relaxation in a fixed cell, 6 runs (18 atoms, 160 k-points): from 4 s (1 step) to 18 s (4 steps) on 16 vCPUs, summing to 67 s.", "r²SCAN single point with band energies, 3 runs (18 atoms, bands at 33 k-points): from 24 s to 25 s (both of those: 40 k-points) on 4 vCPUs (Intel Xeon), summing to 73 s.", "Together these used 23 vCPU-minutes."]}}